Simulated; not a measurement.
{"formula": "ThAu2Si2", "space_group": "I4/mmm", "property": "electric field gradients and quadrupole couplings", "method": {"name": "r²SCAN", "program": "dft", "known_error": "These runs use's own PAW data, which differ from the ground state's."}, "notes": ["The gradients are for atoms at rest. Vzz is the tensor's principal value of largest size. A coupling is the size of eQVzz/h, for the isotope's tabulated quadrupole moment Q (Stone, IAEA, INDC(NDS)-0833, 2021).", "Spin–orbit coupling is left out, which can move the gradients at and beside Th and Au. In our tests it moved some heavy elements' by next to nothing, and Bi's in Bi₂Se₃ by over half.", "We haven't compared a gradient at Th with measurement, so the known error doesn't cover it."], "caution": "Some of these results are doubtful; see the notes after them.", "structure": {"cell": {"a": 4.355, "c": 10.098}, "sites": [["Th", "2a", 0, 0, 0], ["Au", "4d", 0, 0.5, 0.25], ["Si", "4e", 0, 0, 0.3855]], "relaxed_in": "r²SCAN", "starting_structure": "a calculated one from the Materials Project"}, "values": {"sites": {"Th": {"Vzz_1e21_V_per_m2": -0.37, "asymmetry": 0.0, "isotope": "229Th", "quadrupole_coupling_size_MHz": 27.6, "highest_NQR_line_MHz": 8.29}, "Au": {"Vzz_1e21_V_per_m2": -14.5, "asymmetry": 0.0, "Vzz_axis": "along c", "isotope": "197Au", "quadrupole_coupling_size_MHz": 192, "highest_NQR_line_MHz": 96.0}, "Si": {"Vzz_1e21_V_per_m2": 1.55, "asymmetry": 0.0}}}, "ground_state": {"method": "r²SCAN", "program": "dft", "energy_above_hull_meV_per_atom": 2, "magnetic_order": "none"}, "notes_on_the_results": {"notes": ["By Löwdin's projections in the DFT code, Au's d orbitals hold 9.56 electrons, and dxy + dx²−y² − (dxz + dyz)/2 − dz² is +0.04, with z along the axis of Vzz. These counts move charge from anions to cations, so they compare only between sites with like neighbours, and to about 0.03 electron. A positive imbalance makes Vzz more positive, but uneven p orbitals, which aren't counted, often outweigh it.", "The gradient at Au is less sure than the known error says. Those of linear gold(I) were 11 to 38% too small, and those of square-planar gold(III) up to 1.9 mm/s off, most of all where the measured one is near zero.", "At Th and Si, a coarser mesh of k-points may change the gradient by up to a quarter, or by 0.04 × 10²¹ V/m² where it is small."]}, "run_times": {"this_property": ["r²SCAN single point with electric field gradients (5 atoms, 4,096 k-points): 40 s on 4 vCPUs (Intel Xeon).", "r²SCAN single point with electric field gradients on a coarser k-mesh as a check (5 atoms, 2,025 k-points): 19 s on 4 vCPUs (Intel Xeon).", "r²SCAN single point (5 atoms, 972 k-points): 11 s on 4 vCPUs (AMD EPYC).", "Together these used 4.7 vCPU-minutes."]}}